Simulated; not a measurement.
{"step": "SiH2Cl2* → SiHCl2* + H*", "covered_by": "Cl*, 12 in the cell, or 8.9 a nm²", "face": "Mo₃Si(110)", "about": "Part of a network of reactions for the thermal atomic layer deposition of Mo3Si on itself. The slab was cut from the crystal at rev-vdW-DF2's lattice (a = 4.891 Å), and is 6.7 Å thick, with its lowest 44% of atoms held and Si outermost. In rev-vdW-DF2 it had the lowest surface energy of 15 endings of 5 low-index faces that aren't polar, each in its smallest cell, at chemical potentials midway between those of the film's equilibria with its two neighbouring solids. In rev-vdW-DF2's tests of this slab with Cl, CO and an adatom, a finer k-mesh than the energies' moved an energy of adsorption by up to 0.008 eV (0.5%), a wider cell (where the site was the same) by 0.005 eV (0.3%), and more held layers by 0.05 eV (3.1%), where the percentages are of those energies' mean size.", "method": "Plane-wave PAW DFT in our DFT code. rev-vdW-DF2 made the structures and vibrations, from starts that learned potentials proposed, and r²SCAN+rVV10, optB88-vdW and RPBE are single points on those structures. optB88-vdW is close kin to rev-vdW-DF2, so their agreement shows little. RPBE has no dispersion, so it binds large fragments too weakly, to the slab and to each other. A star marks what is adsorbed. Energies are electronic, with no zero-point energy unless they say so. PET-MAD ran with D3 dispersion. The slab is Mo48Si24, with its lowest 32 atoms held, in a cell of 1.35 nm² by 27.5 Å, with a dipole correction. Its k-mesh is 2×2 shifted for structures and 3×3 shifted for energies, which are extrapolated from a Gaussian smearing of 0.2 eV. Each energy had a search for lower electronic states. rev-vdW-DF2's also tested for a magnet, and the other methods have spin only where it found one. In a bond or a structure the slab's atoms are marked (s) and the layer's (l), and z is from the slab's highest atom under the layer alone. Atoms count as bonded within 1.22 times the sum of their covalent radii plus 0.1 Å, and hollows of different stacking aren't told apart. Wavenumbers are with the slab held still, so by the reduced mass the stretch of a bond to one of its atoms is too low, by up to about half where that atom is much the lighter. The layer is held still too, so the stretch of a heavy atom's bond to one of its light atoms can be several times too low. The layer's copies are spectators, and whatever the equation names is added to them. Every structure has that same count, which stay whole on the slab but are arranged anew, and its energy is taken against the layer alone, as its own search arranged it, which needn't be the lowest way. What is added can squeeze the spectators into the rest of a small cell, which can cost more than on a wide face at this coverage. Only a metal atom that is added, bare or in a complex, may bond to spectators, and not if one of its ligands is their like. Any other bond to one counts as another species, and so as another step. Whether such a layer would form, or last at a process's temperature, isn't tested here. Each reactant and product is at its lowest found, in a cell of its own with the whole layer. But SiH2Cl2* was sought by landing the free molecule, so a lower form may lie behind a barrier. A path may pass through such a form, and the values still count from the given one.", "the_layer_alone_in_rev-vdW-DF2": {"copies_by_their_bonds": {"Cl to 1 Mo": 4, "Cl to 1 Si": 4, "Cl to 1 Mo and 1 Si": 4}}, "search": "The learned potential PET-MAD began 18 scans and 40 guesses with the bonds half made, tried tops in 112 further arrangements of the spectators, and refined the lowest. DFT tried 2 of its lowest paths, and a lower one may exist. Moves between sites, of the spectators too, are taken to be faster than the step.", "known_errors": ["Against 15 barriers of small molecules on Ru, Rh, Ir and NiAl, derived from measurements (three are those of functionals that match molecular beams, one of them RPBE), the mean absolute error was 0.41 eV (46% of the mean size) in rev-vdW-DF2, 0.50 (55%) in r²SCAN+rVV10, 0.35 (39%) in optB88-vdW and 0.16 (18%) in RPBE. On average rev-vdW-DF2 put the 7 from the gas 0.56 eV (77%) too low, the 5 splittings on the surface 0.29 eV (31%) too low and the 3 recombinations 0.28 eV (22%) too high. In rev-vdW-DF2, 29 differences between them of over 0.2 eV (0.87 on average) were 58% off, and 86% had the right sign. So rev-vdW-DF2 missed our pass mark (0.2 eV and 25%, with differences under 50% off and 85% right in sign). RPBE met it. Trends between faces are barely tested. No measured case had a halogen, a precursor or a large ligand, or was on Mo or a silicide.", "That check is of clean faces. Among spectators only two values were checked, water's binding among O on Ru and CO's barrier to burning among O on Rh (with 0.44 of a layer, against the measured 0.5), and the mean absolute error was 0.18 eV (20% of the mean size) in rev-vdW-DF2, 0.33 (37%) in r²SCAN+rVV10, 0.18 (21%) in optB88-vdW and 0.27 (30%) in RPBE. These are too few for a pass.", "A lower arrangement may exist. A fragment that is no step's reactant has seldom had such a start.", "Of 161 random states and tops on covered faces, a search twice as long from another seed found one lower by over 0.1 eV for 29 (18%), by 1.12 eV at most, and only a higher one for 25. It found one for 1 of the 2 that had none.", "In 14 random cases with no spin in the narrower cells, VASP's r²SCAN+rVV10 gave the saddles' heights over their two ends within 0.008 eV of this program's on average (1.0% of their mean size), and 0.04 eV at worst."], "outcome": "The top is a saddle that was converged on DFT's forces, with a negative curvature along its mode. DFT relaxations from its two sides gave the structures before and after it. Those could stop at 0.05 eV/Å, so either may be a shelf and no true minimum.", "top_above_the_reactants_eV": {"covered": {"rev-vdW-DF2": 1.91, "r²SCAN+rVV10": 2.03, "optB88-vdW": 2.04, "RPBE": 3.03, "range": "1.12 eV, 50% of their mean size (0.13 eV without RPBE)"}, "clean": {"rev-vdW-DF2": 0.15, "r²SCAN+rVV10": 0.19, "optB88-vdW": 0.15, "RPBE": 0.14}}, "top_above_the_free_molecule_eV": {"covered": {"rev-vdW-DF2": 1.63, "r²SCAN+rVV10": 1.64, "optB88-vdW": 1.69, "RPBE": 3.15, "range": "1.52 eV, 75% of their mean size (0.06 eV without RPBE)", "signs": "agree"}, "clean": {"rev-vdW-DF2": -1.41, "r²SCAN+rVV10": -1.48, "optB88-vdW": -1.29, "RPBE": -0.62}}, "top_above_the_products_eV": {"covered": {"rev-vdW-DF2": 1.13, "r²SCAN+rVV10": 1.23, "optB88-vdW": 0.98, "RPBE": 0.85, "range": "0.38 eV, 36% of their mean size (0.25 eV without RPBE)"}, "clean": {"rev-vdW-DF2": -0.06, "r²SCAN+rVV10": -0.09, "optB88-vdW": -0.07, "RPBE": -0.09}}, "reaction_energy_eV": {"covered": {"rev-vdW-DF2": 0.79, "r²SCAN+rVV10": 0.8, "optB88-vdW": 1.07, "RPBE": 2.18, "range": "1.39 eV, 115% of their mean size (0.28 eV without RPBE)", "signs": "agree"}, "clean": {"rev-vdW-DF2": 0.22, "r²SCAN+rVV10": 0.29, "optB88-vdW": 0.22, "RPBE": 0.24}}, "rise_of_the_top_from_the_clean_face_eV": {"rev-vdW-DF2": 3.05, "r²SCAN+rVV10": 3.12, "optB88-vdW": 2.98, "RPBE": 3.77, "range": "0.79 eV, 24% of their mean size (0.14 eV without RPBE)", "signs": "agree"}, "rates": {"about": "By transition-state theory, at kT/h over the highest in free energy of the top and the two sides, with no tunnelling, diffusion or count of equivalent paths. Where two fragments meet, a constant is per site, and is to be multiplied by both coverages. The adsorbate's atoms vibrate harmonically on a rigid slab, with imaginary modes and those under 50 cm⁻¹ raised to that, which understates the entropy of what is loosely bound. They leave out the layer's own vibrations and the entropy of its arrangements.", "°C": [200, 300, 400], "forward": {"rev-vdW-DF2_zero_point_change_to_the_top_eV": -0.02, "rev-vdW-DF2_prefactor_over_the_top_at_300_°C_per_s": "5.6e+10", "log10_rate_constant_per_s": {"rev-vdW-DF2": [-9.3, -5.8, -3.4], "r²SCAN+rVV10": [-10.6, -6.9, -4.3], "optB88-vdW": [-10.8, -7.0, -4.4], "RPBE": [-21.3, -15.7, -11.8], "range": [12.0, 9.9, 8.4], "range_without_RPBE": [1.5, 1.2, 1.0]}}, "backward": {"rev-vdW-DF2_zero_point_change_to_the_top_eV": 0.02, "rev-vdW-DF2_prefactor_over_the_top_at_300_°C_per_s": "7.5e+12", "log10_rate_constant_per_s": {"rev-vdW-DF2": [0.7, 2.8, 4.3], "r²SCAN+rVV10": [-0.4, 1.9, 3.6], "optB88-vdW": [2.3, 4.1, 5.5], "RPBE": [3.6, 5.2, 6.4], "range": [4.0, 3.3, 2.8], "range_without_RPBE": [2.7, 2.2, 1.9]}}, "from_the_gas": {"about": "Of an ideal gas that is trapped at every collision, and then either leaves or takes this step, on 15 sites a nm². It assumes a free way to where the path begins, which may be a ready hole in the layer, so the real chance may be orders of magnitude lower.", "collisions_per_site_and_s_at_10_Pa": [8000.0, 7300.0, 6700.0], "log10_chance_per_collision_if_the_way_in_is_free": {"rev-vdW-DF2": [-22.6, -19.4, -17.1], "r²SCAN+rVV10": [-22.7, -19.5, -17.2], "optB88-vdW": [-23.2, -19.9, -17.6], "RPBE": [-38.7, -32.7, -28.5], "range": [16.1, 13.3, 11.4], "range_without_RPBE": [0.6, 0.5, 0.5]}}}, "in_rev-vdW-DF2": {"apart": {"SiH2Cl2*": "it lies clear of the slab", "SiHCl2*": "Si to 1 Mo and 1 Si; H to 1 Mo; Cl to 1 Mo", "H*": "H to 2 Mo"}, "along_the_path": {"before": {"eV_against_the_top_on_the_structures_mesh": -1.91, "parting_Si2–H3_Å": 1.48, "bonded": "it lies clear of the slab"}, "top": {"eV_against_the_top_on_the_structures_mesh": 0.0, "parting_Si2–H3_Å": 1.7, "bonded": "Si to 1 Mo; H to 1 Mo"}, "after": {"eV_against_the_top_on_the_structures_mesh": -0.09, "parting_Si2–H3_Å": 2.26, "bonded": "Si to 1 Mo; H to 1 Mo and 1 Si"}}, "at_the_top": {"bonds_to_the_slab_Å": {"Si2–Mo(s)": [2.91], "H3–Mo(s)": [1.82]}, "own_bonds_Å": {"Cl1–Si2": 2.07, "Si2–H3": 1.7, "Si2–H4": 1.47, "Si2–Cl5": 2.06}, "bader_charge_e": -0.09, "bader_charges_e": {"Cl1": -0.71, "Si2": 2.44, "H3": -0.49, "H4": -0.61, "Cl5": -0.71}, "work_function_eV": {"the_layer_alone": 5.84, "with_it": 5.65}, "wavenumbers_cm-1": "95i 75 86 102 113 172 212 467 521 603 729 826 909 1548 2237", "to_the_nearest_spectators_Å": ["Si2–Cl(l) 3.09", "Si2–Cl(l) 3.14", "Cl5–Cl(l) 3.23"], "structure_Å": "Cl1 0.00 0.00 3.72; Si2 1.57 -0.62 2.51; H3 0.61 -0.42 1.11; H4 1.76 -2.07 2.67; Cl5 3.19 0.27 3.42; Mo(s) 1.57 0.31 -0.24; Cl(l) 1.07 2.22 1.40; Cl(l) -0.73 -2.69 1.98; Cl(l) 5.80 0.24 1.52"}}, "notes": ["SiH2Cl2* is bound differently on the clean face (Si to 2 Mo and 2 Si; H to 1 Mo (×2)), so the two faces' values are of unlike states.", "Where a top lies below the reactants or the products, the barrier is only the rise to the higher of those.", "In RPBE the reactant lies above the free molecule at this structure, so barriers and rates from that state mean little there."], "doubts": ["Some of these results are doubtful; see the notes after them."], "notes_on_the_results": {"doubts": ["On PET-MAD 11 of 56 starts of SiH2Cl2* broke up, so it may split where it reaches the slab, as most of those starts put it in a ready hole in the layer. Its state is only the lowest that stayed whole.", "In rev-vdW-DF2 2 of 3 starts of SiH2Cl2* on the clean face didn't stay as they were. The lowest of those became SiHCl2* + H*, 0.31 eV above the given state, which may be short-lived.", "In rev-vdW-DF2 the minimum just after the top is shallow, and lies about 1.04 eV above the products' own states. The way on from there wasn't followed, so the barrier may be too low."]}, "run_times": ["a search for a fragment's layers with the learned potential PET-MAD (92 atoms): 3,029 s on 16 vCPUs (AMD EPYC).", "anneals by molecular dynamics, and relaxations with a learned potential, and not DFT (84 atoms): 100 s on one shared H100.", "relaxations with a learned potential, and not DFT (84 atoms): 2 s on one shared H100.", "rev-vdW-DF2 relaxation of a slab in our DFT code, 5 runs (84 atoms): 75 to 369 s each on 16 vCPUs (AMD EPYC, Intel Xeon).", "rev-vdW-DF2 single point on a slab in our DFT code, with a search for lower electronic states, 4 runs (84 to 89 atoms): 27 to 433 s each on 16 vCPUs (AMD EPYC, Intel Xeon).", "a search for a fragment's poses with the learned potential PET-MAD (77 atoms): 263 s on 16 vCPUs (AMD EPYC).", "a search for a step's saddles with the learned potential PET-MAD, 2 runs (77 to 89 atoms): 281 to 3,160 s each on 16 vCPUs (AMD EPYC).", "a search for a fragment's poses among spectators with the learned potential PET-MAD (89 atoms): 552 s on 16 vCPUs (AMD EPYC).", "rev-vdW-DF2 search for a saddle and its ends in our DFT code, with the learned potential PET-MAD choosing the steps (89 atoms): 795 s on 16 vCPUs (AMD EPYC).", "r²SCAN+rVV10 single point on a slab in our DFT code, with a search for lower electronic states, 2 runs (84 to 89 atoms): 167 to 223 s each on 16 vCPUs (AMD EPYC).", "optB88-vdW single point on a slab in our DFT code, with a search for lower electronic states, 2 runs (84 to 89 atoms): 56 to 58 s each on 16 vCPUs (AMD EPYC).", "RPBE single point on a slab in our DFT code, with a search for lower electronic states, 2 runs (84 to 89 atoms): 50 to 170 s each on 16 vCPUs (AMD EPYC, Intel Xeon).", "rev-vdW-DF2 force constants of an adsorbate by finite differences in our DFT code (89 atoms): 744 s on 16 vCPUs (Intel Xeon)."]}